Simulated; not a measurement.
{"formula": "TaMnIrAl", "space_group": "F-43m", "property": "infrared spectrum", "method": {"name": "r²SCAN, from the harmonic vibrations at Γ and the Born charges", "program": "dft", "known_error": "In our tests of r²SCAN on 200 measured infrared and Raman lines of 41 crystals, half of the frequencies were within 1.6% and nine in ten within 7%, soft ones worst, but no intensity was compared with a measurement."}, "notes": ["By symmetry, the optical modes are 3T2, seen in both Raman and infrared spectra.", "The lines are at their harmonic, transverse frequencies. Stability away from Γ wasn't calculated. Intensities are areas, averaged over directions and for a mole of the formula as it's written. A relative one has the largest as 100. Only the main shares of the kinetic energy are given.", "The values leave out spin–orbit coupling.", "The remaining notes are on the crystal's structure and ground state.", "In an intermetallic compound, boride, carbide or silicide of a transition metal, the gap in r²SCAN can be too wide as well as too narrow."], "caution": "Some of these results are doubtful; see the notes after them.", "values": {"infrared_active_lines": 3, "strongest_line_cm-1": null}, "structure": {"cell": {"a": 6.078}, "sites": [["Ta", "4a", 0, 0, 0], ["Mn", "4c", 0.25, 0.25, 0.25], ["Ir", "4d", 0.75, 0.75, 0.75], ["Al", "4b", 0.5, 0.5, 0.5]], "relaxed_in": "r²SCAN", "starting_structure": "a calculated one from the Open Quantum Materials Database"}, "ground_state": {"method": "r²SCAN", "program": "dft", "energy_above_hull_meV_per_atom": 0, "magnetic_order": "none"}, "notes_on_the_results": {"notes": ["In r²SCAN the gap is only 0.28 eV, under the 0.3 eV that we ask of an infrared spectrum. So the spectrum's numbers are only as calculated, and none but the number of lines counts as a value.", "The second strongest line, at 174 cm⁻¹, is 95% as strong as the strongest, so a small error could make them change places.", "The Born charges, as means over directions and each element's atoms, are 7.10 for Ta, −5.14 for Mn, −5.11 for Ir and 3.14 for Al. A flat surface's strongest phonon polariton, at which the permittivity is −1, lies at 360 cm⁻¹."]}, "run_times": {"this_property": ["r²SCAN DFPT Γ-point phonons, permittivity and Born charges with their ground state (4 atoms, 9×9×9 k-mesh, further k-points of its own for the field's response): 27 s on 4 vCPUs (AMD EPYC)."]}}